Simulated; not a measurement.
{"formula": "La3SbN", "space_group": "P6_3/mmc", "property": "plasma frequency and Fermi velocity", "method": {"name": "r²SCAN+rVV10", "program": "The DFT code and BoltzTraP2 26.3.1", "known_error": "In our tests on 28 metals, its plasma frequencies missed the measured ones by 13% in the median and were mostly too high, most of all in the magnets Fe and FeSn, at 1.7 and 2.6 times the measured."}, "notes": ["BoltzTraP2 interpolated the bands from 480 irreducible k-points. The sums over the Fermi surface are at 300 K, without spin–orbit coupling. The plasma frequency is Drude's, unscreened. All electrons are taken to have one mean free path λ, which isn't calculated. Correlations that make electrons heavier are left out.", "These are the figures of the magnetic order that is given, and can change much with that order."], "caution": "The crystal's structure or ground state is in some doubt; see the notes after the results.", "structure": {"cell": {"a": 7.067, "c": 5.951}, "sites": [["La", "6h", 0.8347, 0.6694, 0.25], ["Sb", "2c", "1/3", "2/3", 0.25], ["N", "2a", 0, 0, 0]], "relaxed_in": "r²SCAN+rVV10", "starting_structure": "a calculated one from the Alexandria database"}, "values": {"plasma_frequency_eV": 3.03, "rms_fermi_velocity_1e5_m_per_s": 3.99, "resistivity_times_mean_free_path_1e-16_ohm_m2": 23.4, "lowest_plasma_frequency_eV": 2.94, "highest_plasma_frequency_eV": 3.2, "resistivity_times_mean_free_path_along_best_axis_1e-16_ohm_m2": 19.8, "resistivity_times_mean_free_path_along_worst_axis_1e-16_ohm_m2": 25.8, "spin_polarisation_of_current_percent": -7}, "ground_state": {"method": "r²SCAN+rVV10", "program": "dft", "energy_above_hull_meV_per_atom": 20, "magnetic_order": "ferromagnetic", "kind_of_order_is_decided_in_this_method": false}, "notes_on_the_results": {"notes": ["The plasma frequency is 2.94 eV in the ab plane and 3.20 along c, with a root mean square of 3.03.", "The resistivity times λ is 25.8 × 10⁻¹⁶ Ω m² in the ab plane and 19.8 along c, with a harmonic mean of 23.4.", "The mean plasma frequency is 2.07 eV for the majority spin and 2.21 eV for the minority spin, which add in squares. In these sums the two spins have 0.20 and 0.37 states per eV and atom, with root-mean-square velocities of 4.61 and 3.61 × 10⁵ m/s. With one relaxation time, the current's spin polarisation is 7%, in favour of the minority spin.", "The remaining notes are on the crystal's structure and ground state.", "The magnetic order is undecided, since a rougher run with opposed spins, which are slight within the atomic spheres, ended near or below parallel spins and wasn't followed up. DFT often gives a metal weak moments that the real one lacks, so this one's may not be real."]}, "run_times": {"this_property": ["r²SCAN+rVV10 single point with band energies, 7 runs (10 atoms, 441 k-points, spin-polarised): from 19 s (bands at 40 k-points) to 46 s (bands at 480 k-points) on 16 vCPUs, summing to 4.0 min.", "BoltzTraP2, band interpolation and Boltzmann transport, 4 runs (10 atoms): from 5 s (16 bands, 40 irreducible k-points) to 11 s (18 bands, 480 irreducible k-points) on 4 vCPUs, summing to 27 s.", "Together these used 66 vCPU-minutes."]}}